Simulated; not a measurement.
{"formula": "Cu3Te2", "space_group": "P2_1/m", "property": "band gap", "method": {"name": "HSE06, without phonons or spin–orbit coupling, but for the values that name the coupling", "program": "dft", "known_error": "In our tests HSE06 closed several narrow gaps, of up to 0.3 eV, and an optical one of 0.75 eV. A zero can also be false where the real crystal has a lower symmetry."}, "notes": ["The calculation keeps the crystal's symmetry, so it could miss a gap that needs orbitals or charges to order, or atoms to pair."], "values": {"band_gap_eV": 0.0, "band_gap_with_spin_orbit_eV": 0.0}, "structure": {"cell": {"a": 6.288, "b": 3.999, "c": 7.894, "beta": 90.19}, "sites": [["Cu", "2e", 0.0053, 0.25, 0.1302], ["Cu", "2e", 0.7287, 0.25, 0.3676], ["Cu", "2e", 0.994, 0.25, 0.6218], ["Te", "2e", 0.2707, 0.25, 0.879], ["Te", "2e", 0.2875, 0.25, 0.3739]], "relaxed_in": "r²SCAN", "starting_structure": "a calculated one from the Alexandria database"}, "ground_state": {"method": "r²SCAN", "program": "dft", "energy_above_hull_meV_per_atom": 24, "band_gap_eV": 0.0, "band_gap_with_spin_orbit_eV": 0.0, "magnetic_order": "none"}, "notes_on_the_results": {"notes": ["When HSE06 is made self-consistent with spin–orbit coupling, there is still no gap.", "The remaining notes are on the crystal's structure and ground state.", "Another structure of this formula, one built by analogy with a form of Cu₃Se₂, in space group P-42_1m, lies 12 meV per atom below the crystal."]}, "run_times": {"this_property": ["HSE06 single point with band energies (10 atoms, 105 k-points, bands at 9 k-points): 24 s on 16 vCPUs (AMD EPYC).", "HSE06 single point (10 atoms, 105 k-points): 15 s on 16 vCPUs (AMD EPYC).", "r²SCAN+SOC single point with band energies (10 atoms, 144 k-points, with a search for the band edges over many further k-points): 32 s on 16 vCPUs (Intel Xeon).", "HSE06+SOC single point with band energies (10 atoms, 105 k-points, bands at 3 k-points): 5.5 min on 32 vCPUs (Intel Xeon).", "Together these used 3.2 vCPU-hours."]}}